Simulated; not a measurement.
{"formula": "NaAlGe2O6", "space_group": "C2/c", "property": "relaxed structure and formation energy", "method": {"name": "r²SCAN", "program": "dft", "known_error": "On oxides and halides in our tests, it missed measured formation enthalpies by 0.07 eV per atom and volumes by 1% on average. Its competing phases and elements may have used any of our builds. Put on one zero, their energies agreed within 0.13 meV per atom in nine of ten, but about one magnetic run in fifty ended in another state."}, "notes": ["A learned potential took the relaxation's first steps, and DFT finished it. No distortion of lower symmetry was looked for, except any that an order of spins or orbitals brings, so the crystal may be unstable against one.", "The hull is built from a list of measured and predicted phases of these elements, in the same method. Most of those were relaxed by a learned potential and then loosely by DFT, which in a few left the potential's cell as it was.", "A label such as O1 counts that element's sites, in the structure's order.", "The formation energy is relative to bcc Na, fcc Al, diamond Ge and O₂ molecules.", "The gap in r²SCAN is typically 20 to 30% too narrow, by our tests."], "structure": {"cell": {"a": 9.905, "b": 10.255, "c": 5.511, "beta": 111.97}, "sites": [["Na", "4e", 0, 0.107, 0.25], ["Al", "4e", 0, 0.7963, 0.25], ["Ge", "8f", 0.1879, 0.417, 0.1885], ["O", "8f", 0.0977, 0.2756, 0.0505], ["O", "8f", 0.1228, 0.0968, 0.6877], ["O", "8f", 0.142, 0.4542, 0.4606]], "relaxed_in": "r²SCAN", "before_relaxation": {"source": "a calculated one from the Alexandria database", "space_group": "C2/c", "cell": {"a": 10.15, "b": 10.427, "c": 5.605, "beta": 112.66}, "sites": [["Na", "4e", 0, 0.1093, 0.25], ["Al", "4e", 0, 0.7937, 0.25], ["Ge", "8f", 0.1921, 0.4169, 0.1834], ["O", "8f", 0.0971, 0.2784, 0.0488], ["O", "8f", 0.1204, 0.0998, 0.6886], ["O", "8f", 0.1481, 0.4555, 0.4543]]}}, "values": {"formation_energy_eV_per_atom": -2.228, "energy_above_hull_meV_per_atom": 27, "cohesive_energy_eV_per_atom": 5.18, "band_gap_eV": 4.29, "gap_is_direct": false, "least_direct_gap_eV": 4.32, "density_g_per_cm3": 3.73, "volume_Å3_per_atom": 12.98, "magnetic_order": "none", "dimensions_of_bonding": 3, "is_polar": false, "nearest_neighbours_Å": {"Ge–O": 1.72, "Al–O": 1.74, "Na–O": 2.26}, "neighbours": {"Na": "6 O (2 at 2.26, 2 at 2.44 and 2 at 2.51 Å)", "Al": "4 O (2 at 1.74 and 2 at 1.76 Å) [AlO₄ tetrahedron, angles 103 to 130°]", "Ge": "4 O (1 at 1.72, 1 at 1.74 and 2 at 1.76 Å) [GeO₄ tetrahedron, angles 105 to 114°]", "O1": "1 Ge at 1.72 Å, 1 Al at 1.74 Å (Ge–O–Al 142°) and 1 Na at 2.44 Å", "O2": "1 Ge at 1.74 Å, 1 Al at 1.76 Å (Ge–O–Al 134°) and 2 Na at 2.26 and 2.51 Å", "O3": "2 Ge at 1.76 Å (133° apart)"}, "shortest_distances_of_other_pairs_Å": {"Na–Al": 2.93, "Al–Ge": 3.23, "Ge–Ge": 3.24, "Na–Ge": 3.47, "Na–Na": 3.52}, "lowest_mixture_of_other_formulas": [{"formula": "Na4Ge9O20", "space_group": "I4_1/a", "share_of_atoms": 0.471, "formation_energy_eV_per_atom": -1.894, "structure_is_from": "the Materials Project"}, {"formula": "NaAlGeO4", "space_group": "P2_1/c", "share_of_atoms": 0.3, "formation_energy_eV_per_atom": -2.438, "structure_is_from": "the Materials Project"}, {"formula": "Al2GeO5", "space_group": "P-1", "share_of_atoms": 0.229, "formation_energy_eV_per_atom": -2.762, "structure_is_by_analogy": true}], "energy_above_that_mixture_meV_per_atom": 27}, "notes_on_the_results": {"notes": ["Through its 6 O, Na shares edges with 2 Na and 3 Al, and corners with 6 Ge. Through its 4 O, Al shares edges with 3 Na, and corners with 4 Ge. Through its 4 O, Ge shares corners with 3 Na, 2 Al and 2 Ge (Ge–O–Ge 133°).", "Another structure of this formula, one from our own calculations in space group C2/c too but with its atoms arranged differently, lies 27 meV per atom below the crystal. That structure has a formation energy of −2.255 eV per atom and 11.1 Å³ per atom, and is listed with 20 atoms in its primitive cell. On its own mesh of k-points, that structure's gap is 4.2 eV in r²SCAN.", "No moments survive from a start with parallel spins.", "The band gap is indirect, from a point near k = (1, 0, −0.34) to Γ. The least direct gap lies at Γ. Here k is in the reciprocal axes of the conventional cell."]}, "run_times": {"relaxation_and_ground_state": ["The learned potential PET-MAD, first guess at the structure, which DFT may not use (20 atoms): 15 s on 4 vCPUs (AMD EPYC).", "r²SCAN single point (20 atoms, 36 k-points, spin-polarised): 19 s on 4 vCPUs (Intel Xeon).", "r²SCAN single point (20 atoms, 168 k-points): 12 s on 16 vCPUs (Intel Xeon).", "r²SCAN relaxation (20 atoms, 36 k-points, 5 steps): 8 s on 16 vCPUs (Intel Xeon).", "r²SCAN single point with band energies (20 atoms, 36 k-points, bands at 65 k-points): 14 s on 16 vCPUs (Intel Xeon).", "r²SCAN single point with band energies, 2 runs (20 atoms, 36 k-points): 14 s (bands at 22 k-points) and 17 s (bands at 30 k-points) on 4 vCPUs (Intel Xeon).", "Together these used 13 vCPU-minutes."]}}